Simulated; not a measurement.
{"formula": "CaLaCoO4", "space_group": "I4mm", "property": "spin–orbit splittings at the band edges", "method": {"name": "r²SCAN with spin–orbit coupling", "program": "dft", "known_error": "In our tests on 11 semiconductors with no atom heavier than tellurium, r²SCAN's split-off energies were typically 5% under the measured ones (in Carrier and Wei, arXiv:cond-mat/0403409), while its gaps are usually too narrow, and its spin splittings have had only one test against measurement (Sakano et al., arXiv:1205.3005)."}, "notes": ["The bands, and so the gap, were made self-consistent with spin–orbit coupling, with no atom moved.", "Coordinates of k are in the reciprocal axes of the conventional cell.", "The remaining notes are on the crystal's structure and ground state.", "In a compound of low-spin Fe, Co or Ni without moments, the gap in r²SCAN+U can be too wide as well as too narrow."], "values": {"r²SCAN_gap_without_the_coupling_eV": 0.41, "r²SCAN_gap_with_the_coupling_eV": 0.4, "valence_top_at": "near k = (0.5, 0.48, 0.48)", "conduction_bottom_at": "Γ", "valence_split_off_energy_eV": 0.06, "valence_spin_splitting_meV": 8, "conduction_spin_splitting_meV": 0, "conduction_spin_splitting_coefficient_α_eV_Å": "under 0.05"}, "structure": {"cell": {"a": 3.758, "c": 12.005}, "sites": [["Ca", "2a", 0, 0, 0], ["La", "2a", 0, 0, 0.2791], ["Co", "2a", 0, 0, 0.6307], ["O", "2a", 0, 0, 0.4728], ["O", "2a", 0, 0, 0.8031], ["O", "4b", 0, 0.5, 0.1372]], "relaxed_in": "r²SCAN+U (U = 2.3 eV on Co)", "starting_structure": "a calculated one from the Alexandria database"}, "ground_state": {"method": "r²SCAN+U", "program": "dft", "energy_above_hull_meV_per_atom": 27, "magnetic_order": "none"}, "notes_on_the_results": {"notes": ["Without the coupling, the valence edge at the zone-boundary point k = (0.5, 0.5, 0.5) has three levels within 64 meV. With it, the second pair of levels there lies 73 meV lower than the first, and the third 98 meV lower. That fits one threefold level which the crystal field has split, with a split-off energy of 60 meV, though the levels' orbitals weren't examined. The coupling has the reverse of its sign in p orbitals, so papers often give this energy a minus sign.", "Without the coupling, the conduction edge isn't a threefold level that lies clear of the other bands, so it gets no split-off energy.", "Spins at the valence edge: the band's two branches lie 7.7 meV apart. The edge is a valley away from the k-points at which time reversal makes them meet, so it has no linear coefficient. Of such points the band comes nearest to the edge at the zone-boundary point k = (0.5, 0.5, 0), 18 meV lower, near which its branches part by 2αk, with α of 0.17 eV Å along [1 −1 0], 0.09 along [1 1 0], and next to nothing at right angles to both.", "Spins at the conduction edge: the band's two branches lie within 1 meV of each other. Near Γ they have no splitting that is linear in k, or one with a coefficient under 0.05 eV Å. The fit gives about 0.039, which is too small to be resolved here."]}, "run_times": {"this_property": ["r²SCAN single point, 2 runs (7 atoms): 6 s (100 k-points) and 8 s (512 k-points) on 4 vCPUs (AMD EPYC).", "r²SCAN single point with band energies, 2 runs (7 atoms, 256 k-points): 8 s (bands at 15 k-points) and 14 s (bands at 128 k-points) on 4 vCPUs (AMD EPYC).", "r²SCAN+SOC single point with band energies (7 atoms, 200 k-points, with a search for the band edges over many further k-points): 10 s on 16 vCPUs (AMD EPYC).", "Together these used 5.1 vCPU-minutes."]}}